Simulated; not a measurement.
{"formula": "WBe22", "space_group": "Fd-3m", "property": "optical response and colour of a metal", "method": {"name": "r²SCAN", "program": "dft", "known_error": "In our tests on 21 metals, its reflectance near 633 nm missed the measured one by 4 percentage points in the median, but by 19 to 28 in copper, TiN and AuAl₂, and in an earlier test by 38 in VN."}, "notes": ["The spectrum is that of independent particles, without local fields or spin–orbit coupling. The free electrons' damping isn't calculated, but taken as 0.1 eV. The transitions between bands are smeared by 0.1 eV, and their lifetimes, which would smooth peaks and dips, are left out.", "A reflectance is a flat surface's at normal incidence, and the colour is that of its mirror reflection in daylight. They and ε are means over polarisations. The film is free-standing and has that mean ε, and the sunlight is AM1.5G. The sphere is far smaller than the wavelength, and a value for a range is a mean over photon energy.", "The lowest plasmon is taken as the first energy at which ε₁ rises through zero with an ε₂ under 2, or under 5 if that zero is sharp. The strongest peak of energy loss can lie far higher. Over 8 eV ε₁ often grazes zero, so the plasmon can be many eV wide, and another zero could have counted. Its energy hasn't been tested against measurement."], "structure": {"origin_choice": 2, "cell": {"a": 11.554}, "sites": [["W", "8a", 0.125, 0.125, 0.125], ["Be", "16c", 0, 0, 0], ["Be", "16d", 0.5, 0.5, 0.5], ["Be", "48f", 0.4904, 0.125, 0.125], ["Be", "96g", 0.0598, 0.0598, 0.3238]], "relaxed_in": "r²SCAN", "starting_structure": "a calculated one from the Materials Project"}, "values": {"unscreened_plasma_energy_of_free_electrons_eV": 3.8, "lowest_plasmon_eV": 19.79, "interband_onset_eV": null, "reflectance_percent": {"450 nm": 49, "550 nm": 59, "633 nm": 59, "650 nm": 57}, "permittivity_at_633_nm": {"ε1": 3.6, "ε2": 31}, "interband_ε2": {"0.5 eV": 45, "0.75 eV": 33, "1 eV": 27, "1.25 eV": 30, "1.5 eV": 31, "2 eV": 31, "3 eV": 15, "5 eV": 12}, "colour_CIELAB": {"L*": 81, "a*": -2, "b*": 7, "C*": 8}, "sunlight_absorbed_by_an_opaque_piece_percent": 43, "daylight_through_a_10_nm_film_percent": 18, "absorption_of_a_small_sphere_in_water_um2_per_um3": {"400 to 700 nm": 13, "700 to 1350 nm": 4.4}, "mean_interband_ε2_from_800_to_2500_nm": 32}, "ground_state": {"method": "r²SCAN", "program": "dft", "energy_above_hull_meV_per_atom": 19, "magnetic_order": "none"}, "notes_on_the_results": {"notes": ["The DFT code found the electrons' ground state again for the spectrum, with its own PAW datasets, at the structure that an earlier build had relaxed. Since the spectrum nears the absorption edge of a shell in those datasets' cores, the DFT code then generated new datasets on the fly, with more valence electrons, and repeated the SCF. The spectrum is from those. The spectrum's ε₁ includes, at each photon energy, the part from the empty bands above those that are summed, and from the atoms' cores where their datasets allow that.", "The mean ε₁ first rises through zero at 0.90 eV, but with an ε₂ of 32 that is too damped to count as a plasmon. The lowest zero that is sharp, or has little loss, is the plasmon at 19.79 eV.", "The mean ε₂ of the transitions between bands is already over 1 at 0.3 eV, the lowest energy that is looked at, so no onset is given. A clear window, in which it stays under 1 just above the plasmon, is looked for only where the plasmon lies under 5 eV.", "The absorption of a small sphere of it in water has no strong, clear peak between 0.5 and 5 eV, but rises to 46 μm² per μm³ by 5 eV. The sphere's plasmon needs ε₁ near −3.5 and a small ε₂."]}, "run_times": {"this_property": ["r²SCAN single point with independent-particle optics (46 atoms, 6×6×6 k-mesh, 151 empty bands, k·p interpolation between the k-points): 98 s on 16 vCPUs (Intel Xeon)."]}}